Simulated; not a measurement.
{"title": "The resistivity that dilute O adds to CuAl2", "method": "Plane-wave PAW DFT in our DFT code, at 570 eV with a Fermi–Dirac smearing of 0.1 eV. In a small cell of 96 sites, r²SCAN relaxed each defect from one or more shaken starts with no symmetry, and the lowest end was searched for lower electronic and magnetic states in each functional but LAK, which is run without spin, and only where r²SCAN finds no moment. A moment that gains under 0.01 eV is dropped. That form, and up to two within 0.2 eV of it, were then relaxed with their symmetry held in a large cell of 192 sites at the crystal's own lattice, which chose between them. The resistivity is that of a lone defect in the infinite metal, to all orders in the large cell's self-consistent potential (on 3×3×3 k-points), and is averaged over its equivalent sites and orientations. One at.% is one defect for each 100 of the crystal's atoms. PBEsol, RPBE and LAK take the same structure, scaled to their own volume of the crystal. It's the cold, dilute limit, with no phonons, clusters or Kondo effect, and with no spin–orbit coupling unless that is named.", "our tests": "In our r²SCAN tests on about ten symmetric defects in six good metals, a denser mesh or a smearing of 0.04 eV changed the resistivity by at most 2%, and a cell of half the size by at most 4% (or 5% for one very weak scatterer). On 28 impurities' places, about twice as many fresh starts of the same kinds found nothing lower by more than about 0.01 eV, but other kinds of start often did. The functionals' spread is no bound on the error. Every guest between the sites also had a separate search, which began with it in a host atom's place. That found a lower form for about one in twelve, all in compounds, and their records give that form or tell of it. About half of all the guests between the sites also had a wider search in VASP, which led to a form lower than ours for about 4% of them, so some of the rest probably have one too. Where H, B, C, N, O, F, P, S, Cl or Ar stands for a host atom, it was also searched from farther off that site. That found a lower form or pair at about one site in five, as their records say. Other guests had that search only in a few roomy hosts. About 600 of the searched sites also had a wider search in VASP, which led to a still lower form or pair at about 4% of them, so some of the rest probably have one too.", "lab check": "This method passed its lab check on elemental metals. The main method differed from the measured residual resistivities of 67 solutes and vacancies, in 12 elemental metals, by 30% on average, where our limit for passing is 35%. The 6 vacancies were off by a factor of 1.6 on average (5 too high), and the 12 solutes in cobalt by a factor of 1.6 on average (11 too low). The worst was a magnetic solute, too low by a factor of 4.9 in r²SCAN, but within a quarter in three other functionals. The main method differed from 6 less certain values, among them Ru's only two, by a factor of 2.3 on average. We found no measurement for Rh, Ir or a compound.", "host": {"formula": "CuAl2", "structure": "θ phase", "space group": "I4/mcm (140)", "a, b and c in r²SCAN, Å": [6.001, 6.001, 4.8]}, "defects": [{"defect": "O between the sites", "the added resistivity in the dilute limit, in µΩ·cm per at.%, as a mean over directions": {"r²SCAN": 8.34, "PBEsol": 7.92, "RPBE": 7.55, "LAK": 8.47}, "the methods' range, as % of their mean": 11, "that resistivity along each axis, in r²SCAN": {"a": 9.01, "c": 6.98}, "that resistivity from the small cell, in r²SCAN": {"relaxed": 8.34}, "the relaxed defect, in r²SCAN": {"nearest atoms' distances from it, Å (and those of their sites in the perfect crystal)": ["4 Al at 1.92 (1.81)"], "largest move of a host atom, Å": 0.2, "swelling of the crystal at a fixed number of sites, Å³, from the stress": 6.2}, "search": {"starts": 7, "of which ended in this form": 7}}, {"defect": "O bound to a vacancy on the Cu site", "the added resistivity in the dilute limit, in µΩ·cm per at.%, as a mean over directions": {"r²SCAN": 11.6, "PBEsol": 10.9, "RPBE": 10.4, "LAK": 11.9}, "the methods' range, as % of their mean": 13, "that resistivity along each axis, in r²SCAN": {"a": 12.5, "c": 9.94}, "that resistivity from the small cell, in r²SCAN": {"relaxed": 11.6, "with the host's atoms left on their sites": 11.3}, "the relaxed defect, in r²SCAN": {"nearest atoms' distances from it, Å (and those of their sites in the perfect crystal)": ["2 Al at 1.90 (1.73)", "2 Al at 1.95 (1.89)"], "largest move of a host atom, Å": 0.3, "distance from the site's middle, Å": 2.85, "swelling of the crystal at a fixed number of sites, Å³, from the stress": -0.2}, "search": {"starts": 6, "of which ended in this form": 5, "next lowest ends, in r²SCAN": [{"eV higher, in the small cell": 1.75, "nearest atoms": {"Al": 4}, "shortest distance, Å": 1.85}]}}, {"defect": "O bound to a vacancy on the Al site", "the added resistivity in the dilute limit, in µΩ·cm per at.%, as a mean over directions": {"r²SCAN": 12.9, "PBEsol": 12.0, "RPBE": 11.6, "LAK": 13.4}, "the methods' range, as % of their mean": 14, "that resistivity along each axis, in r²SCAN": {"a": 13.8, "c": 11.1}, "that resistivity from the small cell, in r²SCAN": {"relaxed": 12.9, "with the host's atoms left on their sites": 12.5}, "the relaxed defect, in r²SCAN": {"nearest atoms' distances from it, Å (and those of their sites in the perfect crystal)": ["2 Al at 1.81 (1.69)", "1 Al at 1.83 (1.93)"], "largest move of a host atom, Å": 0.19, "distance from the site's middle, Å": 1.94, "swelling of the crystal at a fixed number of sites, Å³, from the stress": 1.8}, "search": {"starts": 6, "of which ended in this form": 3, "next lowest ends, in r²SCAN": [{"eV higher, in the large cell": 0.06, "nearest atoms": {"Al": 4}, "shortest distance, Å": 1.9}, {"eV higher, in the small cell": 0.68, "nearest atoms": {"Al": 3}, "shortest distance, Å": 1.82}, {"eV higher, in the small cell": 1.73, "nearest atoms": {"Al": 3}, "shortest distance, Å": 1.81}]}}], "where it sits": {"about": "Each place's energy over the lowest one's, in eV, with any host atom that it replaces returned to the crystal. Vibrations are left out, and this doesn't say how much dissolves. The energies depend on the host's chemical potentials, and are given at the two outer bounds, where one of its own point defects costs nothing. A compound that forms a second phase first can stop an eV or more short of either. A functional is left out if those defects lack it, or if in it they would form by themselves. A place that is lowest at both bounds is lowest at any composition, and otherwise these don't settle it.", "at the bound that is rich in Cu": {"between the sites": {"r²SCAN": 0.0, "PBEsol": 0.0, "RPBE": 0.0}, "bound to a vacancy on the Cu site": {"r²SCAN": 1.22, "PBEsol": 1.24, "RPBE": 1.1}, "bound to a vacancy on the Al site": {"r²SCAN": 0.78, "PBEsol": 0.91, "RPBE": 0.67}}, "at the bound that is rich in Al": {"between the sites": {"r²SCAN": 0.0, "PBEsol": 0.0, "RPBE": 0.0}, "bound to a vacancy on the Cu site": {"r²SCAN": 0.33, "PBEsol": 0.35, "RPBE": 0.35}, "bound to a vacancy on the Al site": {"r²SCAN": 1.22, "PBEsol": 1.36, "RPBE": 1.05}}, "halfway between those": {"between the sites": {"r²SCAN": 0.0, "PBEsol": 0.0, "RPBE": 0.0}, "bound to a vacancy on the Cu site": {"r²SCAN": 0.77, "PBEsol": 0.79, "RPBE": 0.72}, "bound to a vacancy on the Al site": {"r²SCAN": 1.0, "PBEsol": 1.14, "RPBE": 0.86}}}, "series": ["The resistivity of O between the sites in conductors for wiring", "The resistivity of foreign atoms between the sites of CuAl2", "The resistivity of O in place of an atom in conductors for wiring", "The resistivity of foreign atoms on the Cu site of CuAl2", "The resistivity of foreign atoms on the Al site of CuAl2"], "structures, in r²SCAN": {"crystal": {"primitive vectors, Å": [[0.0, 0.0, -4.8004], [3.0007, -3.0007, -2.4002], [-3.0007, -3.0007, 2.4002]], "atoms, Å": ["Cu 0 0 -1.2001", "Cu 0 0 -3.6003", "Al 0.9557 -2.045 -2.4002", "Al -0.9557 -3.9564 -2.4002", "Al -0.9557 -2.045 0", "Al 0.9557 -3.9564 -4.8004"], "supercell, in primitive vectors": [[4, -2, 2], [2, -2, -2], [0, 2, -2]]}, "O between the sites": {"place in the crystal, Å": [0.0, -3.001, 1.2], "nearest atoms, from there": ["O 0 0 0", "Al -1.091 1.091 -1.135", "Al 1.091 1.091 1.135", "Al -1.091 -1.091 1.135", "Al 1.091 -1.091 -1.135", "Cu 0 -3.08 0", "Cu -3.08 0 0", "Cu 0 3.08 0", "Cu 3.08 0 0", "Al -2.131 -2.131 -1.239", "Al -2.131 2.131 1.239", "Al 2.131 2.131 -1.239", "Al 2.131 -2.131 1.239", "Cu 0.004 2.979 -2.385", "Cu 0.004 -2.979 2.385", "Cu -0.004 -2.979 -2.385", "Cu -2.979 -0.004 -2.385", "Cu -0.004 2.979 2.385", "Cu 2.979 -0.004 2.385", "Cu 2.979 0.004 -2.385", "Cu -2.979 0.004 2.385", "Al 0.953 0.953 -3.6", "Al -0.953 -0.953 -3.6", "Al 0.953 -0.953 3.6", "Al -0.953 0.953 3.6"]}, "O bound to a vacancy on the Cu site": {"place in the crystal, Å": [0.0, 0.0, -1.2], "nearest atoms, from there": ["Cu 0.024 0.023 -2.301", "Cu -0.024 0.023 2.301", "Al 1.138 1.821 1.12", "Al -1.138 1.821 -1.12", "Al 1.992 -0.949 1.168", "Al -1.992 -0.949 -1.168", "Al 0.948 -2.011 -1.192", "Al -0.948 -2.011 1.192", "Al 2.168 0.849 -1.275", "Al -2.168 0.849 1.275", "O 0 2.845 0", "Al -0.948 -2.02 -3.568", "Al 0.948 -2.02 3.568", "Al -0.951 2.029 3.576", "Al 0.951 2.029 -3.576", "Cu -2.985 -2.993 0", "Cu 2.985 -2.993 0", "Al -2.029 -0.966 3.585", "Al 2.029 -0.966 -3.585", "Al -0.951 -3.95 -1.209", "Al 0.951 -3.95 1.209", "Al -2.038 0.939 -3.608", "Al 2.038 0.939 3.608", "Al -3.976 0.936 -1.199", "Al 3.976 0.936 1.199", "Cu 3.082 2.992 -0.006", "Cu -3.082 2.992 0.006"]}, "O bound to a vacancy on the Al site": {"place in the crystal, Å": [0.956, -2.045, -2.4], "nearest atoms, from there": ["O -0.965 -0.965 1.384", "Cu -0.994 2.082 -1.194", "Cu 2.082 -0.994 -1.194", "Al -1.858 -1.858 0.055", "Cu -0.989 2.148 1.186", "Cu 2.148 -0.989 1.186", "Al 1.031 1.031 -2.29", "Al 1.137 1.137 2.349", "Al 0.02 -1.89 -2.395", "Al -1.89 0.02 -2.395", "Al -2.023 0.145 2.342", "Al 0.145 -2.023 2.342", "Al 2.99 1.057 -0.003", "Al 1.057 2.99 -0.003", "Al 1.177 -3.059 -0.037", "Al -3.059 1.177 -0.037", "Cu -0.953 -3.907 -1.173", "Cu -3.907 -0.953 -1.173", "Cu -0.938 2.025 3.57", "Cu 2.025 -0.938 3.57", "Cu -0.948 2.055 -3.59", "Cu 2.055 -0.948 -3.59", "Cu -0.961 -4.023 1.199", "Cu -4.023 -0.961 1.199", "Al 4.14 -1.931 -0.014", "Al -1.931 4.14 -0.014"]}}, "run_times": ["r²SCAN relaxation of the perfect crystal in our DFT code (6 atoms): 16 s on 8 vCPUs (AMD EPYC).", "r²SCAN relaxations from several starts, without symmetry, in our DFT code, 3 runs (96 to 97 atoms): 1,270 to 1,362 s each on 16 vCPUs (AMD EPYC).", "r²SCAN search for lower electronic states in our DFT code, 3 runs (96 to 97 atoms): 243 to 313 s each on 16 vCPUs (AMD EPYC).", "PBEsol stresses of the perfect crystal, for its volume, in our DFT code (6 atoms): 25 s on 8 vCPUs (AMD EPYC).", "PBEsol search for lower electronic states in our DFT code, 3 runs (96 to 97 atoms): 113 to 249 s each on 16 vCPUs (AMD EPYC).", "RPBE stresses of the perfect crystal, for its volume, in our DFT code (6 atoms): 25 s on 8 vCPUs (AMD EPYC).", "RPBE search for lower electronic states in our DFT code, 3 runs (96 to 97 atoms): 127 to 173 s each on 16 vCPUs (AMD EPYC).", "r²SCAN relaxation in our DFT code, 4 runs (192 to 193 atoms): 80 to 291 s each on 16 vCPUs (AMD EPYC).", "r²SCAN residual resistivity in our DFT code, 8 runs (96 to 193 atoms): 93 to 285 s each on 16 vCPUs (AMD EPYC).", "PBEsol residual resistivity in our DFT code, 3 runs (192 to 193 atoms): 173 to 212 s each on 16 vCPUs (AMD EPYC).", "RPBE residual resistivity in our DFT code, 3 runs (192 to 193 atoms): 142 to 227 s each on 16 vCPUs (AMD EPYC).", "LAK stresses of the perfect crystal, for its volume, in our DFT code (6 atoms): 29 s on 8 vCPUs (AMD EPYC).", "LAK residual resistivity in our DFT code, 3 runs (192 to 193 atoms): 210 to 283 s each on 16 vCPUs (AMD EPYC).", "r²SCAN single point on the perfect supercell in our DFT code, 2 runs (96 to 192 atoms): 13 to 20 s each on 16 vCPUs (AMD EPYC).", "PBEsol single point on the perfect supercell in our DFT code (192 atoms): 22 s on 16 vCPUs (AMD EPYC).", "RPBE single point on the perfect supercell in our DFT code (192 atoms): 16 s on 16 vCPUs (AMD EPYC).", "r²SCAN stresses of the perfect crystal, for its volume, in our DFT code (6 atoms): 40 s on 8 vCPUs (AMD EPYC)."]}